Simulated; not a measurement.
{"material": "amorphous SiO₂/largely crystalline HfO₂ with an oxide layer of 75% Ge and 25% Ba", "family": "dipole layers between amorphous silica and largely crystalline hafnia", "design": {"dopant": "Ba", "codopant": "Ge", "share": 75}, "added_cations_1e14_per_cm2": {"Ba": 1.81, "Ge": 5.44}, "method": "Learned potentials made this structure. NEP89 quenched the two films, and PET-MAD relaxed them, and then, with every mass set to 25 u, melted the middle of the stack at 5000 K, held it at 3200 K for 4.5 ps, cooled it to 1400 K in 9 ps and then to 100 K, and relaxed it. r²SCAN at 500 eV (PAW, Γ point, dipole correction) then relaxed it for up to 12 steps, towards 0.12 eV/Å. Atoms tagged 0 stayed where the potentials put them, and those tagged 2 moved as one body. The undoped stacks' and crystalline oxides' values were calculated beforehand in the DFT code, with the same PAW files. A threshold shift is the vacuum step of a blank, which is the same stack with a layer of HfO₂, less this stack's.", "check_against_measurements": "This method missed its check: for six elements, differences between mean shifts were 0.32 V off, where 0.25 was allowed and predicting no change gives 0.44. That supports a large change's direction, and not its size. The other quantities are unchecked. No measured shift was compared for Ba. No measured shift was compared for Ge.", "limits": "There is no silicon channel, gate metal or fixed charge, and the layer was put at the interface by hand. The potentials have no explicit long-range electrostatics. PET-MAD's energies favour large dipoles more than r²SCAN's do, so it probably exaggerates differences between layers. The slab's free faces can set its gap. The melt's height is fixed by an assumed volume for each oxide, which the added thickness mostly repeats.", "note": "This is one small glass. Its step scatters from glass to glass by 0.6 to 1.2 V, depending on the layer, so only the mean of many is a prediction. A state's shares are as the DFT code divides it among the atoms, and another division would give other shares.", "zero_of_the_shifts": "The blank only adds HfO₂ to HfO₂, which should shift nothing, yet its vacuum step lies 0.26 ± 0.05 V from that of the stack with no layer, for an unknown cause. So the zero of these shifts is unsure by about that much, and those from the blank were mostly more negative than the measured ones.", "threshold_shift_of_all_cells_V": {"mean": -0.513, "standard_error": 0.077, "cells": 126, "mean_from_the_stack_with_no_layer": -0.243}, "r2SCAN": {"vacuum_step_hafnia_less_silica_eV": -0.247, "slab_gap_eV": 3.992, "highest_filled_state_shares": {"O": 0.93, "Si": 0.0, "Hf": 0.06, "Ba": 0.01, "Ge": 0.0}, "lowest_empty_state_shares": {"O": 0.55, "Si": 0.04, "Hf": 0.25, "Ba": 0.01, "Ge": 0.14}, "threshold_shift_V": -0.52, "largest_force_left_eV_per_angstrom": 0.079, "dopants": {"Ba": {"effective_coordination_number": 5.6, "oxygen_bond_angstrom": 2.759, "share_of_its_oxygens_on_Si": 0.42, "share_of_its_oxygens_on_Hf": 0.5}, "Ge": {"effective_coordination_number": 4.2, "oxygen_bond_angstrom": 1.771, "share_of_its_oxygens_on_Si": 0.21, "share_of_its_oxygens_on_Hf": 0.71}}, "Si_O_Si_bridges": 44, "oxygens_on_one_Si": 8, "O_O_bonds": 0}, "structure_from_the_learned_potentials": {"cell_angstrom": [10.5, 10.5, 29.0], "elements": "O Si Si O O Si Si O O Si O O O O O O Si Si O O O O O Si O O O O O Si O O Si Si Si O O O O O Si O Si O O Si O Si O O O O O O Si Si Si O Si O Si O O O O O Si Si Si O O O O O Hf O O O O O Hf O Hf O Hf O O O O Hf O O O O O Hf O Hf Hf O Hf O O Hf Hf O O O O Hf O O Hf O O Hf Hf O Hf Hf O Hf Hf O O O Hf O O O O Hf O Hf O O Hf Hf O O O O O O O O O O Ba O O O O O O O Ge Ge Ge O Ge Ge O Ba O Ge", "tags": "1000100101101101111100110000111110100111001011001001100111001011001001112222122121212212112222211222212112121122122112121111112121122112221111111111111111111111111111", "positions_angstrom": [[0.416, 4.196, 9.979], [0.858, 0.258, 6.423], [0.683, 7.931, 6.075], [0.767, 7.976, 7.705], [7.169, 9.579, 15.448], [5.648, 7.048, 6.329], [1.409, 3.101, 6.488], [5.799, 4.918, 12.322], [6.904, 7.275, 5.277], [2.581, 1.71, 12.111], [0.077, 9.762, 11.92], [8.52, 2.298, 7.95], [6.526, 2.414, 13.05], [5.69, 0.154, 11.783], [2.857, 6.079, 7.795], [2.538, 0.085, 12.186], [2.844, 6.759, 12.164], [5.316, 1.338, 12.86], [9.266, 7.753, 11.037], [1.868, 9.025, 10.077], [10.346, 3.455, 6.23], [1.143, 9.414, 5.541], [0.709, 4.642, 14.762], [9.42, 9.36, 10.857], [4.306, 6.373, 5.674], [8.108, 4.556, 6.729], [7.948, 8.412, 7.362], [8.141, 2.042, 5.477], [8.112, 10.202, 11.155], [7.676, 2.612, 9.291], [8.934, 5.31, 11.397], [2.425, 6.374, 10.613], [5.486, 6.189, 11.376], [8.178, 8.204, 5.741], [6.666, 0.058, 10.523], [1.36, 10.481, 7.946], [1.685, 6.778, 5.547], [4.111, 2.169, 12.129], [6.335, 9.439, 9.376], [1.947, 8.066, 12.531], [8.206, 0.493, 6.031], [6.148, 6.028, 7.478], [9.728, 3.94, 11.049], [6.993, 0.261, 7.126], [2.592, 5.662, 13.324], [1.64, 9.379, 11.652], [1.627, 2.932, 8.075], [8.802, 3.104, 6.554], [9.921, 9.568, 9.351], [5.395, 8.51, 7.059], [6.852, 3.969, 8.98], [8.714, 2.829, 10.499], [4.848, 5.952, 9.877], [9.749, 0.4, 6.545], [2.838, 5.842, 6.201], [1.735, 3.31, 9.618], [8.323, 6.534, 10.542], [6.878, 6.958, 11.097], [6.639, 9.308, 7.794], [1.596, 1.596, 5.855], [2.046, 5.666, 14.928], [2.412, 4.269, 5.915], [4.42, 7.149, 12.137], [6.666, 1.464, 9.735], [9.667, 7.594, 5.552], [8.064, 9.692, 5.036], [3.311, 5.706, 9.386], [0.899, 9.18, 8.796], [7.376, 5.182, 8.046], [8.338, 6.122, 8.979], [1.945, 2.234, 13.514], [3.109, 4.131, 9.65], [4.583, 6.569, 22.153], [4.253, 8.319, 23.964], [3.105, 10.069, 23.538], [7.062, 4.819, 23.917], [1.073, 4.872, 20.257], [9.506, 8.322, 23.961], [7.105, 10.073, 21.958], [4.451, 9.253, 16.655], [0.441, 1.32, 22.431], [7.37, 1.855, 15.888], [5.698, 4.819, 22.439], [8.49, 8.086, 19.985], [3.108, 3.069, 23.535], [1.81, 4.825, 23.914], [6.043, 1.443, 20.266], [7.111, 6.563, 21.956], [8.233, 5.957, 17.988], [7.136, 9.811, 19.699], [4.581, 3.069, 22.145], [4.579, 10.072, 22.153], [9.832, 6.573, 22.148], [1.808, 1.32, 23.904], [9.506, 4.825, 23.964], [2.131, 10.163, 19.815], [3.099, 6.995, 19.13], [8.361, 6.57, 23.541], [5.696, 1.322, 22.442], [9.504, 1.315, 23.959], [8.359, 3.07, 23.546], [5.281, 6.062, 17.541], [1.855, 3.073, 21.951], [4.465, 1.219, 18.781], [7.342, 4.967, 16.4], [7.111, 3.07, 21.96], [0.587, 1.196, 20.25], [9.831, 3.074, 22.156], [9.039, 10.342, 19.182], [2.115, 2.854, 19.802], [9.825, 10.07, 22.143], [7.064, 8.319, 23.91], [9.789, 4.679, 18.709], [1.855, 10.067, 21.951], [1.86, 6.569, 21.951], [6.965, 3.296, 19.836], [7.2, 6.52, 19.739], [4.25, 1.324, 23.964], [4.642, 7.985, 18.178], [3.108, 6.568, 23.539], [8.501, 4.88, 20.203], [5.862, 0.473, 16.042], [4.486, 4.168, 17.096], [5.922, 4.952, 20.346], [3.969, 9.699, 19.246], [3.278, 1.35, 20.544], [0.446, 4.824, 22.437], [1.42, 7.083, 15.251], [1.812, 8.322, 23.908], [2.422, 1.167, 18.323], [0.898, 8.256, 20.355], [8.359, 10.069, 23.54], [7.062, 1.324, 23.919], [9.993, 8.428, 18.59], [5.859, 8.174, 20.228], [4.252, 4.815, 23.958], [0.445, 8.323, 22.433], [5.694, 8.321, 22.439], [9.338, 8.382, 16.714], [0.311, 6.498, 18.599], [8.689, 2.558, 19.206], [3.767, 3.474, 18.885], [1.093, 9.494, 18.191], [8.016, 4.551, 14.366], [5.644, 4.277, 15.276], [10.313, 3.455, 12.418], [6.245, 0.249, 18.124], [7.443, 6.803, 15.518], [9.665, 6.892, 14.08], [3.008, 4.92, 15.98], [9.114, 3.887, 16.78], [4.587, 1.974, 16.859], [6.795, 8.23, 18.039], [9.98, 1.078, 17.105], [0.528, 3.037, 18.539], [4.892, 0.702, 14.265], [0.512, 3.137, 13.934], [9.954, 1.417, 18.842], [9.023, 2.203, 16.143], [6.45, 3.744, 17.904], [1.629, 6.602, 19.936], [6.484, 4.042, 13.704], [10.038, 1.969, 14.726], [2.048, 10.318, 15.991], [1.837, 2.124, 10.723], [7.605, 8.263, 16.444]]}, "structure_after_r2SCAN": {"cell_angstrom": [10.5, 10.5, 29.0], "elements": "O Si Si O O Si Si O O Si O O O O O O Si Si O O O O O Si O O O O O Si O O Si Si Si O O O O O Si O Si O O Si O Si O O O O O O Si Si Si O Si O Si O O O O O Si Si Si O O O O O Hf O O O O O Hf O Hf O Hf O O O O Hf O O O O O Hf O Hf Hf O Hf O O Hf Hf O O O O Hf O O Hf O O Hf Hf O Hf Hf O Hf Hf O O O Hf O O O O Hf O Hf O O Hf Hf O O O O O O O O O O Ba O O O O O O O Ge Ge Ge O Ge Ge O Ba O Ge", "tags": "1000100101101101111100110000111110100111001011001001100111001011001001112222122121212212112222211222212112121122122112121111112121122112221111111111111111111111111111", "positions_angstrom": [[0.327, 4.226, 9.853], [0.858, 0.258, 6.423], [0.683, 7.931, 6.075], [0.767, 7.976, 7.705], [7.002, 9.324, 15.038], [5.648, 7.048, 6.329], [1.409, 3.101, 6.488], [5.772, 4.736, 12.099], [6.904, 7.275, 5.277], [2.484, 1.686, 12.055], [0.064, 9.698, 11.923], [8.52, 2.298, 7.95], [6.44, 2.207, 12.835], [5.544, 0.028, 11.614], [2.857, 6.079, 7.795], [2.486, 0.063, 12.121], [2.782, 6.675, 12.163], [5.174, 1.204, 12.688], [9.183, 7.759, 11.014], [1.863, 8.98, 10.064], [10.346, 3.455, 6.23], [1.143, 9.414, 5.541], [0.652, 4.483, 14.843], [9.392, 9.359, 10.861], [4.306, 6.373, 5.674], [8.108, 4.556, 6.729], [7.948, 8.412, 7.362], [8.141, 2.042, 5.477], [8.097, 10.222, 11.168], [7.687, 2.614, 9.307], [8.835, 5.306, 11.331], [2.363, 6.373, 10.596], [5.43, 6.103, 11.327], [8.178, 8.204, 5.741], [6.663, 0.036, 10.489], [1.36, 10.481, 7.946], [1.685, 6.778, 5.547], [4.016, 2.127, 11.987], [6.381, 9.395, 9.366], [1.967, 8.038, 12.538], [8.206, 0.493, 6.031], [6.148, 6.028, 7.478], [9.712, 3.987, 11.005], [6.993, 0.261, 7.126], [2.424, 5.548, 13.256], [1.624, 9.323, 11.636], [1.627, 2.932, 8.075], [8.802, 3.104, 6.554], [9.924, 9.574, 9.362], [5.395, 8.51, 7.059], [6.852, 3.969, 8.98], [8.721, 2.812, 10.536], [4.79, 5.971, 9.82], [9.749, 0.4, 6.545], [2.838, 5.842, 6.201], [1.665, 3.328, 9.61], [8.24, 6.552, 10.512], [6.793, 6.936, 11.076], [6.639, 9.308, 7.794], [1.596, 1.596, 5.855], [1.972, 5.543, 14.893], [2.412, 4.269, 5.915], [4.373, 6.98, 12.184], [6.683, 1.447, 9.712], [9.667, 7.594, 5.552], [8.064, 9.692, 5.036], [3.255, 5.703, 9.382], [0.899, 9.18, 8.796], [7.376, 5.182, 8.046], [8.316, 6.156, 8.949], [1.862, 2.178, 13.464], [3.047, 4.134, 9.686], [4.434, 6.201, 21.792], [4.104, 7.951, 23.603], [2.955, 9.701, 23.177], [6.913, 4.451, 23.557], [0.916, 4.51, 19.894], [9.357, 7.954, 23.6], [6.955, 9.705, 21.598], [4.321, 8.917, 16.324], [0.292, 0.952, 22.071], [7.194, 1.543, 15.544], [5.548, 4.451, 22.079], [8.326, 7.734, 19.636], [2.958, 2.701, 23.175], [1.66, 4.457, 23.553], [5.901, 1.071, 19.928], [6.961, 6.195, 21.596], [8.208, 5.731, 17.652], [7.022, 9.471, 19.358], [4.431, 2.701, 21.784], [4.43, 9.704, 21.793], [9.682, 6.205, 21.788], [1.659, 0.952, 23.543], [9.356, 4.457, 23.604], [1.942, 9.796, 19.468], [2.995, 6.606, 18.768], [8.211, 6.202, 23.18], [5.546, 0.954, 22.082], [9.354, 0.947, 23.599], [8.21, 2.702, 23.186], [5.366, 5.738, 17.372], [1.706, 2.705, 21.591], [4.292, 0.844, 18.474], [7.207, 4.758, 16.154], [6.962, 2.702, 21.599], [0.426, 0.829, 19.879], [9.682, 2.706, 21.795], [8.893, 9.977, 18.77], [1.956, 2.486, 19.457], [9.676, 9.702, 21.782], [6.915, 7.951, 23.549], [9.687, 4.326, 18.368], [1.706, 9.699, 21.59], [1.71, 6.201, 21.591], [6.865, 2.92, 19.507], [7.016, 6.143, 19.356], [4.1, 0.956, 23.603], [4.535, 7.668, 17.872], [2.958, 6.2, 23.178], [8.344, 4.507, 19.812], [5.71, 0.178, 15.75], [4.419, 3.817, 16.886], [5.782, 4.571, 19.998], [3.783, 9.322, 18.905], [3.101, 0.969, 20.208], [0.297, 4.456, 22.076], [1.366, 6.976, 15.194], [1.663, 7.954, 23.548], [2.28, 0.806, 17.978], [0.755, 7.876, 19.984], [8.209, 9.701, 23.179], [6.912, 0.956, 23.558], [9.804, 8.008, 18.216], [5.707, 7.816, 19.838], [4.102, 4.447, 23.598], [0.296, 7.955, 22.072], [5.544, 7.953, 22.079], [9.196, 8.093, 16.302], [0.236, 6.134, 18.209], [8.564, 2.16, 18.861], [3.633, 3.125, 18.614], [0.855, 9.171, 17.856], [7.932, 4.304, 14.134], [5.508, 4.03, 15.013], [10.496, 3.788, 12.355], [6.077, -0.08, 17.792], [7.25, 6.55, 15.178], [9.569, 6.576, 13.923], [2.994, 4.822, 15.883], [8.94, 3.575, 16.491], [4.468, 1.699, 16.59], [6.689, 7.982, 17.662], [9.817, 0.767, 16.669], [0.397, 2.669, 18.158], [4.677, 0.528, 14.037], [0.42, 3.074, 13.86], [9.829, 1.039, 18.43], [8.834, 1.928, 15.792], [6.372, 3.421, 17.589], [1.514, 6.241, 19.573], [6.394, 3.828, 13.488], [9.762, 1.892, 14.292], [1.895, 9.76, 15.645], [1.693, 2.128, 10.699], [7.451, 8.031, 16.057]]}, "run_times": ["melt and quench of 2 cells with the learned potential PET-MAD, 64 runs (166 atoms): 2,185 to 6,612 s each on 4 vCPUs (AMD EPYC, Intel Xeon).", "r²SCAN relaxation, 128 runs (166 atoms): 106 to 1,053 s each on 16 vCPUs (AMD EPYC, Intel Xeon).", "HSE06 single point, 4 runs (166 atoms): 388 to 528 s each on 16 vCPUs (AMD EPYC)."]}